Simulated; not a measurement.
{"formula": "BaSr2Sb2", "space_group": "P-3m1", "property": "Raman spectrum", "method": {"name": "harmonic modes at Γ, from force constants by displacements in r²SCAN+rVV10, and Born charges and Raman tensors by perturbation theory in r²SCAN, with Placzek's formula for a powder's areas at 532 nm and 300 K, off resonance", "program": "The DFT code, with our own scripts for the modes, their symmetries and their areas", "known_error": "In our tests on 40 insulators, half of 110 measured Raman lines were met within 1.4%, and nine in ten within 7%; the line of largest area was the one that is measured strongest in 8 of 10 crystals (whose spectra we took from memory), and no efficiency was set against a measured one."}, "notes": ["Strongest means of largest area. Widths aren't calculated, and a narrow line may stand taller.", "Only a few kinds of bond are examined in naming a mode's motion, so it may also stretch others.", "The values leave out spin–orbit coupling.", "The remaining notes are on the crystal's structure and ground state.", "The gap in r²SCAN+rVV10 is typically 20 to 30% too narrow, by our tests."], "caution": "Some of these results are doubtful; see the notes after them.", "values": {"lines_allowed_by_symmetry": 4, "strongest_line_cm-1": 97, "strongest_line_percent_of_area": 70, "strongest_line_efficiency_1e-9_per_cm_per_sr": 1600, "total_efficiency_1e-9_per_cm_per_sr": 2300, "lines": [{"frequency_cm-1": 66, "symmetry": "Eg", "area_percent_of_strongest": 35, "kinetic_energy_and_motion": "Sb 65%, Sr 35%"}, {"frequency_cm-1": 97, "symmetry": "A1g", "area_percent_of_strongest": 100, "kinetic_energy_and_motion": "Sb 99%"}, {"frequency_cm-1": 105, "symmetry": "A1g", "area_percent_of_strongest": 7, "kinetic_energy_and_motion": "Sr 99%"}, {"frequency_cm-1": 138, "symmetry": "Eg", "area_percent_of_strongest": 1, "kinetic_energy_and_motion": "Sr 65%, Sb 35%; stretches Sr–Sb"}], "optical_modes_by_where_symmetry_allows_them": {"Raman": "2A1g + 2Eg", "infrared": "2A2u + 2Eu"}, "mean_electronic_permittivity": 6.96}, "structure": {"cell": {"a": 5.442, "c": 8.193}, "sites": [["Ba", "1a", 0, 0, 0], ["Sr", "2d", "1/3", "2/3", 0.3484], ["Sb", "2d", "1/3", "2/3", 0.765]], "relaxed_in": "r²SCAN+rVV10", "starting_structure": "a calculated one, made by putting other elements into a structure from the Materials Project or the Crystallography Open Database and relaxing it with the learned potential PET-OMat"}, "ground_state": {"method": "r²SCAN+rVV10", "program": "dft", "energy_above_hull_meV_per_atom": 7, "magnetic_order": "none"}, "notes_on_the_results": {"notes": ["In the vibration at 97 cm⁻¹, with the largest move of an atom taken as 0.1 Å, the first-order changes of length include +0.03 to +0.09 Å for Sr–Sb (3.28 to 3.41 Å long, and changing most at 3.41) and −0.05 Å for Ba–Sb (3.69 Å long).", "With a least direct gap of only 1.79 eV in r²SCAN+rVV10, the Raman strengths are rough, and in our test a gap of 1.2 eV gave ZnO the wrong strongest line. They grow fast as a gap narrows, so any error in the gap shows in them, and a laser of 2.33 eV that is near the real gap, or above it, gives other strengths, by resonance.", "A separate calculation of its harmonic spectrum, by frozen waves, found no imaginary mode at its own wavevectors."]}, "run_times": {"this_property": ["r²SCAN+rVV10 finite-difference Γ-point phonons with their ground state (5 atoms, 100 k-points): 13 s on 16 vCPUs (AMD EPYC).", "r²SCAN DFPT permittivity and Born charges with their ground state (5 atoms, 100 k-points, further k-points of its own for the field's response): 32 s on 4 vCPUs (AMD EPYC).", "r²SCAN DFPT Raman tensors and χ⁽²⁾ with their ground state (5 atoms, 75 k-points, 144-point k-mesh for the density and further k-points of its own for the field's response): 45 s on 16 vCPUs (AMD EPYC).", "Together these used 18 vCPU-minutes."]}}